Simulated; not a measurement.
{"formula": "ZrVFe4", "space_group": "F-43m", "property": "magnetocrystalline anisotropy and orbital moments", "method": {"name": "r²SCAN with spin–orbit coupling, by second variation with a local stand-in for r²SCAN's exchange–correlation kernel in the spins' response", "program": "dft", "known_error": "We haven't tested its orbital moments against measurements."}, "notes": ["Orbital moments are means over a site's atoms, within atomic spheres, in second variation, and positive where parallel to the atom's spin.", "The finest k-mesh has 512 points, with 58 empty bands and a smearing of 0.1 eV.", "The remaining notes are on the crystal's structure and ground state.", "r²SCAN puts the magnetic metals Cr, Fe and Co too low in energy beside many of their compounds, so one that has been made can seem unstable, most of all where that element is among its competing phases.", "r²SCAN can give a metal moments that are too large, or that the real one lacks, and can choose the wrong order."], "structure": {"cell": {"a": 6.927}, "sites": [["Zr", "4a", 0, 0, 0], ["V", "4c", 0.25, 0.25, 0.25], ["Fe", "16e", 0.6243, 0.6243, 0.6243]], "relaxed_in": "r²SCAN", "starting_structure": "a calculated one from the Alexandria database"}, "values": {"anisotropy_constant_MJ_per_m3": null, "spin_magnetisation_T": 0.83, "orbital_moments_μB": {"spins along a": {"Zr": -0.016, "V": -0.058, "Fe": 0.046}}}, "ground_state": {"method": "r²SCAN", "program": "dft", "energy_above_hull_meV_per_atom": 86, "magnetic_order": "ferrimagnetic"}, "notes_on_the_results": {"notes": ["In the calculated order, spins are parallel out to 2.46 Å, and opposed in all of the Fe–V pairs at 2.87 Å. The real crystal's pattern can be another.", "Spin–orbit coupling is added to the collinear state by second variation. In r²SCAN the spin moments within atomic spheres are Zr −0.53, V −2.37, Fe 2.48 μB.", "The crystal and its order are cubic, so to second order in the coupling no direction is favoured. The fourth-order constant that is left isn't calculated. In a metal it is usually some hundredths of a MJ/m³, but can be much more where an atom has a large orbital moment."]}, "run_times": {"this_property": ["r²SCAN single point with force-theorem magnetic anisotropy (6 atoms, 8×8×8 k-mesh, spin-polarised): 46 s on 4 vCPUs (Intel Xeon)."]}}